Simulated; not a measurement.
{"formula": "EuNi2Ge2", "space_group": "I4/mmm", "property": "relaxed structure and formation energy", "method": {"name": "r²SCAN", "program": "dft", "known_error": "On alloys and other crystals with few anions or none in our tests, it missed measured formation enthalpies by 0.05 eV per atom and volumes by 1.5% on average."}, "notes": ["A learned potential took the relaxation's first steps, and DFT finished it. No distortion of lower symmetry was looked for, except any that an order of spins or orbitals brings, so the crystal may be unstable against one.", "The hull is built from a list of measured and predicted phases of these elements, in the same method. Most of those were relaxed by a learned potential and then loosely by DFT, which in a few left the potential's cell as it was.", "In our tests the cohesive energies of 22 transition metals missed by 0.4 eV per atom on average, and a compound carries its elements' errors in proportion.", "The states at the Fermi level are averaged over about 0.1 eV.", "r²SCAN puts Eu's filled 4f levels too high, which narrows the gap of a compound of divalent Eu or closes it, and its volume can be 5% too small. It also binds trivalent Eu too weakly, by about 0.6 eV for each Eu atom beyond its usual error, in our test against measurement.", "r²SCAN can choose the wrong magnetic order in a metal."], "caution": "Some of these results are doubtful; see the notes after them.", "values": {"formation_energy_eV_per_atom": -0.598, "energy_above_hull_meV_per_atom": 0, "cohesive_energy_eV_per_atom": 4.45, "band_gap_eV": 0.0, "states_at_fermi_level_per_eV_per_atom": 0.84, "unenhanced_sommerfeld_coefficient_mJ_per_K2_per_mol_of_atoms": 1.99, "density_g_per_cm3": 8.16, "volume_Å3_per_atom": 16.86, "magnetic_order": "antiferromagnetic", "kind_of_order_is_decided_in_this_method": true, "net_moment_μB_per_formula_unit": 0.0, "dimensions_of_bonding": 3, "is_polar": false, "nearest_neighbours_Å": {"Ni–Ge": 2.35, "Eu–Ge": 3.2}, "neighbours": {"Eu": "8 Ge at 3.20 Å and 8 Ni at 3.24 Å [2 more Ge at 3.65 Å]", "Ni": "4 Ge at 2.35 Å, 4 Ni at 2.90 Å and 4 Eu at 3.24 Å", "Ge": "4 Ni at 2.35 Å, 1 Ge at 2.70 Å and 4 Eu at 3.20 Å [1 more Eu at 3.65 Å]"}, "lowest_mixture_of_other_formulas": [{"formula": "EuNi3Ge2", "space_group": "P6_3/mmc", "share_of_atoms": 0.6, "formation_energy_eV_per_atom": -0.502, "structure_is_by_analogy": true}, {"formula": "EuNiGe2", "space_group": "Cmcm", "share_of_atoms": 0.4, "formation_energy_eV_per_atom": -0.658, "structure_is_from": "the Materials Project"}], "energy_above_that_mixture_meV_per_atom": -33}, "structure": {"cell": {"a": 4.106, "c": 10.005}, "sites": [["Eu", "2a", 0, 0, 0], ["Ni", "4d", 0, 0.5, 0.25], ["Ge", "4e", 0, 0, 0.3651]], "relaxed_in": "r²SCAN", "before_relaxation": {"source": "a calculated one from the Materials Project", "space_group": "I4/mmm", "cell": {"a": 4.106, "c": 10.049}, "sites": [["Eu", "2a", 0, 0, 0], ["Ni", "4d", 0, 0.5, 0.25], ["Ge", "4e", 0, 0, 0.3647]]}}, "measured": ["The measured magnetic order of its Eu atoms is antiferromagnetic, at low temperature (quoted by Paramanik et al., arXiv:1611.03315, 2016).", "The measured Néel temperature of its Eu atoms is 30.8 K, on a single crystal (quoted by Goetsch et al., arXiv:1211.3705, 2012).", "The measured Weiss temperature is −9.7 K, from the magnetic susceptibility, on a single crystal (quoted by Goetsch et al., arXiv:1211.3705, 2012).", "The measured effective moment of the f ion is 7.69 μB, from the magnetic susceptibility, on a single crystal (quoted by Goetsch et al., arXiv:1211.3705, 2012).", "A real order can be non-collinear, or repeat over a longer distance than any of the few arrangements that are calculated."], "notes_on_the_results": {"notes": ["The formation energy is relative to distorted bcc Eu (antiferromagnetic in r²SCAN), ferromagnetic fcc Ni and diamond Ge.", "Learned potentials relaxed some other structures of this formula and put them higher, and DFT didn't calculate them, so one may still be lower. The nearest is in space group P4/nmm, and is estimated to lie about 15 meV per atom higher.", "The relaxed crystal is itself among the listed phases, one from the Materials Project, and the Materials Project or the COD lists a sample in its space group."]}, "run_times": {"relaxation_and_ground_state": ["r²SCAN single point, 9 runs (spin-polarised): from 15 s (5 atoms, 392 k-points, light settings) to 77 s (5 atoms, 1,152 k-points) on 4 vCPUs, summing to 5.4 min.", "r²SCAN single point, 2 runs (10 atoms, spin-polarised): 31 s (256 k-points, light settings) and 58 s (576 k-points) on 16 vCPUs.", "r²SCAN relaxation (5 atoms, 512 k-points, spin-polarised, 6 steps): 81 s on 4 vCPUs (AMD EPYC).", "r²SCAN single point with band energies (10 atoms, 576 k-points, bands at 148 k-points, spin-polarised): 87 s on 16 vCPUs (AMD EPYC).", "Together these used 74 vCPU-minutes."]}}